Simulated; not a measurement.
{"formula": "SrY5In3", "space_group": "P6_3/mcm", "property": "electric field gradients and quadrupole couplings", "method": {"name": "r²SCAN", "program": "dft", "known_error": "In our tests on 74 crystals, none a known magnet or with a U, 83 quadrupole couplings lay typically 10% from the measured ones, but small ones can be far off, and in four salts with nearly degenerate d orbitals Fe's Mössbauer splittings were mostly 1.6 to 3 times too large."}, "notes": ["The gradients are for atoms at rest. Vzz is the tensor's principal value of largest size. A coupling is the size of eQVzz/h, for the isotope's tabulated quadrupole moment Q (Stone, IAEA, INDC(NDS)-0833, 2021). A site's number counts its element's sites in the structure's order.", "Spin–orbit coupling is left out, which can move the gradients at and beside In. In our tests it moved some heavy elements' by next to nothing, and Bi's in Bi₂Se₃ by over half.", "The remaining notes are on the crystal's structure and ground state.", "r²SCAN can give a metal moments that are too large, or that the real one lacks, and can choose the wrong order."], "caution": "Some of these results are doubtful; see the notes after them.", "structure": {"cell": {"a": 9.416, "c": 6.904}, "sites": [["Sr", "2b", 0, 0, 0], ["Y", "4d", "1/3", "2/3", 0], ["Y", "6g", 0.3352, 0, 0.25], ["In", "6g", 0.6623, 0, 0.25]], "relaxed_in": "r²SCAN", "starting_structure": "a calculated one from the Alexandria database"}, "values": {"sites": {"Sr": {"Vzz_1e21_V_per_m2": 2.46, "asymmetry": 0.0, "isotope": "87Sr", "quadrupole_coupling_size_MHz": 18.1, "highest_NQR_line_MHz": 3.02}, "Y1": {"Vzz_1e21_V_per_m2": -1.68, "asymmetry": 0.0}, "Y2": {"Vzz_1e21_V_per_m2": -4.99, "asymmetry": 0.1}, "In": {"Vzz_1e21_V_per_m2": -4.08, "asymmetry": 0.35, "Vzz_axis": "towards a neighbouring Y", "isotope": "115In", "quadrupole_coupling_size_MHz": 76.1, "highest_NQR_line_MHz": 12.6}}}, "ground_state": {"method": "r²SCAN", "program": "dft", "energy_above_hull_meV_per_atom": 40, "magnetic_order": "ferromagnetic", "kind_of_order_is_decided_in_this_method": false}, "notes_on_the_results": {"notes": ["By Löwdin's projections, In's p orbital along the axis of Vzz holds 0.94 electrons, and the two across it 0.91 each on average. These counts move charge from anions to cations, so they compare only between sites with like neighbours, and to about 0.03 electron. In our tests an imbalance of under 0.2 electron followed the gradient poorly.", "At Sr, Y1 and Y2, a coarser mesh of k-points may change the gradient by up to a quarter, or by 0.04 × 10²¹ V/m² where it is small.", "The gradients are those of the magnetic state, whose order, uneven filling of the orbitals or slight distortion can give a site a gradient or an asymmetry that the structure's symmetry forbids. Where it makes a site's atoms differ, the largest is given. Vzz runs from −4.08 to +4.01 at In and from −4.99 to −1.22 at Y2. An NQR line leaves out the hyperfine field of that order, which would split it.", "The remaining notes are on the crystal's structure and ground state.", "The magnetic order is undecided, since the lowest states are too close to rank with confidence.", "A distortion to a lower symmetry shifts atoms by up to 0.06 Å, which is averaged out in the structure that is given."]}, "run_times": {"this_property": ["r²SCAN single point with electric field gradients, 2 runs (36 atoms, spin-polarised): 2.4 min (75 k-points) and 4.2 min (144 k-points) on 16 vCPUs (AMD EPYC).", "r²SCAN single point (36 atoms, 144 k-points, spin-polarised): 5.2 min on 16 vCPUs (AMD EPYC).", "Together these used 3.1 vCPU-hours."]}}